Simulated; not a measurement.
{"formula": "K2RhBr5", "space_group": "Cmcm", "property": "effective masses", "method": {"name": "r²SCAN+rVV10 without spin–orbit coupling or phonons, as the bare bands' conductivity masses, averaged over each edge's carriers at 300 K", "program": "The DFT code and BoltzTraP2 26.3.1"}, "notes": ["A carrier's mass is the harmonic mean over directions.", "The distance to the next band is the least at one k-point, among the states within 0.1 eV of the edge.", "Coordinates of k are in the reciprocal axes of the conventional cell."], "caution": "Some of these results are doubtful; see the notes after them.", "values": {"electron_mass_mₑ": 0.98, "electron_masses_by_direction_mₑ": {"along c": 0.38, "along b": 4.6, "along a": 4.7}, "electron_density_of_states_mass_mₑ": 1.6, "effective_density_of_conduction_states_at_300_K_per_cm3": 5.3e+19, "conduction_bottom_at": "Γ", "distance_to_the_next_conduction_band_eV": 0.89, "hole_mass_mₑ": 4.2, "hole_masses_by_direction_mₑ": {"along a": 3.1, "along b": 4.6, "along c": 5.8}, "hole_density_of_states_mass_mₑ": 8.7, "effective_density_of_valence_states_at_300_K_per_cm3": 6.5e+20, "valence_top_at": "zone-boundary point k = (1, 0, 0)", "distance_to_the_next_valence_band_eV": 0.0}, "structure": {"cell": {"a": 11.245, "b": 9.518, "c": 9.4}, "sites": [["K", "8g", 0.2419, 0.2441, 0.25], ["Rh", "4a", 0, 0, 0], ["Br", "4c", 0, 0.9116, 0.25], ["Br", "8e", 0.2231, 0, 0], ["Br", "8f", 0, 0.259, 0.049]], "relaxed_in": "r²SCAN+rVV10", "starting_structure": "a calculated one, made by putting other elements into a structure from the Materials Project or the Crystallography Open Database and relaxing it with the learned potential PET-OMat"}, "ground_state": {"method": "r²SCAN+rVV10", "program": "dft", "energy_above_hull_meV_per_atom": 37, "magnetic_order": "none"}, "notes_on_the_results": {"notes": ["HSE06 puts the valence top at zone-boundary point k = (0.5, 0.5, 0), so the holes' masses may differ from these.", "The gap of these bands, 0.96 eV, is well under HSE06's with spin–orbit coupling, 1.84, but HSE06 can overstate the gaps of such compounds, so either may be the nearer.", "The remaining notes are on the crystal's structure and ground state.", "In our tests on compounds of Rh, Ir, Pd, Pt or Au with oxygen or a halogen, so narrow a gap in r²SCAN+rVV10 was typically 45 to 65% narrower than HSE06's, which may itself be too wide."], "on_the_method": {"known_error": "We have no test on bands as narrow as its holes', whose masses depend strongly on the functional, and whose real carriers often hop as small polarons."}}, "run_times": {"this_property": ["r²SCAN+rVV10 single point with band energies, 6 runs (16 atoms, 60 k-points): from 11 s (bands at 26 k-points) to 61 s (bands at 320 k-points) on 16 vCPUs (Intel Xeon), summing to 3.8 min.", "BoltzTraP2, band interpolation and Boltzmann transport (16 atoms, 7 bands, 659 irreducible k-points): 12 s on 4 vCPUs (AMD EPYC).", "Together these used 62 vCPU-minutes."]}}